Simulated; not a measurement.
{"formula": "SrNiTi(PO4)3", "space_group": "R3", "property": "lattice thermal conductivity", "of": {"temperature_K": 300}, "method": {"name": "harmonic phonons by finite displacements in r²SCAN+U", "program": "Our DFT code for the forces and phonopy 4.13 for the interpolation, with our own scripts for the force constants and sums", "known_error": "In our tests of r²SCAN, 11 of 136 crystals with a measured structure had an imaginary mode, and in 7 crystals whose lowest mode was at 20i to 73i cm⁻¹, VASP's lay within 9 cm⁻¹ of it."}, "notes": ["Wavevectors q are in the reciprocal axes of the conventional cell.", "The remaining notes are on the crystal's structure and ground state.", "In our tests on oxides of divalent Mn or Ni, the gap in r²SCAN with a U was mostly too narrow, by up to 1.8 eV.", "r²SCAN+U can choose the wrong magnetic order, or give one to a crystal that really has none."], "caution": "Some of these results are doubtful; see the notes after them.", "structure": {"cell": {"a": 8.283, "c": 22.64}, "sites": [["Sr", "3a", 0, 0, 0], ["Sr", "3a", 0, 0, 0.4995], ["Ni", "3a", 0, 0, 0.1444], ["Ni", "3a", 0, 0, 0.6487], ["Ti", "3a", 0, 0, 0.346], ["Ti", "3a", 0, 0, 0.8505], ["P", "9b", 0.0065, 0.2933, 0.2475], ["P", "9b", 0.051, 0.6678, 0.4122], ["O", "9b", 0.0163, 0.8212, 0.0852], ["O", "9b", 0.0313, 0.2194, 0.1896], ["O", "9b", 0.0752, 0.8563, 0.694], ["O", "9b", 0.0773, 0.8641, 0.4014], ["O", "9b", 0.1541, 0.6871, 0.4708], ["O", "9b", 0.1626, 0.4731, 0.5753], ["O", "9b", 0.1805, 0.4503, 0.966], ["O", "9b", 0.202, 0.4619, 0.2598]], "relaxed_in": "r²SCAN+U (U = 2.4 eV on Ni and 1.4 eV on Ti)", "starting_structure": "a guess, made by putting other elements into a known structure and scaling its cell"}, "values": {"conductivity_W_per_m_K": null}, "ground_state": {"method": "r²SCAN+U", "program": "our DFT code", "energy_above_hull_meV_per_atom": 66, "magnetic_order": "ferromagnetic"}, "notes_on_the_results": {"notes": ["Those differ slightly, which adds to the error of any difference between the runs, and can by itself fail a check.", "No conductivity was calculated, since the Boltzmann equation needs every phonon to be real.", "There are imaginary modes at 1 of the 4 wavevectors that were calculated. The lowest calculated mode is 24i cm⁻¹ at q = (0, 1/2, 1). It has 69% of its kinetic energy on Sr and 27% on O, and moves the atoms mostly perpendicular to c. Sr moves furthest. So the crystal would probably distort at 0 K, unless zero-point motion prevents it. Heat can make such a structure stable, which harmonic phonons can't show.", "The remaining notes are on the crystal's structure and ground state.", "The crystal's relaxation began in space group R3c with 36 atoms in the primitive cell, and didn't keep that symmetry."]}, "run_times": {"this_property": ["Our DFT code, r²SCAN+U single point, 327 runs (spin-polarised): from 70 s (36 atoms, 128 k-points) to 12 min (72 atoms, 64 k-points) on 16 vCPUs, summing to 34 h.", "Our DFT code, PBEsol+U single point, 8 runs (spin-polarised): from 23 s (72 atoms, 12 k-points) to 8.1 min (72 atoms, 96 k-points) on 16 vCPUs (Intel Xeon), summing to 24 min.", "Our DFT code, PBEsol+U search for the lowest filling of the orbitals (72 atoms, 4 k-points, spin-polarised, light settings): 3.2 min on 16 vCPUs (Intel Xeon).", "Our DFT code, PBEsol+U single point (72 atoms, 12 k-points, spin-polarised): 2.0 min on 16 vCPUs (AMD EPYC).", "Our DFT code, PBEsol+U relaxation (72 atoms, 24 k-points, spin-polarised, 8 steps): 5.7 min on 16 vCPUs (Intel Xeon).", "Our DFT code, PBEsol+U single point with band energies, 3 runs (36 atoms, 108 k-points, spin-polarised): from 82 s (bands at 15 k-points) to 5.5 min (bands at 198 k-points) on 16 vCPUs, summing to 8.9 min.", "phonopy, phonon spectrum and thermal properties from given force constants (36 atoms): 5 s on 4 vCPUs (AMD EPYC).", "phonopy, phonon density of states from given force constants (36 atoms): 3 s on 4 vCPUs (AMD EPYC).", "Together these used 557 vCPU-hours."]}}